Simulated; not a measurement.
{"step": "SiH2I* → SiHI* + H*", "face": "hexagonal MoSi₂(10-11)", "about": "Part of a network of reactions for the thermal atomic layer deposition of MoSi2 on itself. The slab was cut from the crystal at rev-vdW-DF2's lattice (a = 4.612, c = 6.600 Å), and is 6.8 Å thick, with its lowest 45% of atoms held and Si outermost. In rev-vdW-DF2 it had the lowest surface energy, by only 0.7%, of 24 endings of 6 low-index faces that aren't polar, each in its smallest cell, at chemical potentials midway between those of the film's equilibria with its two neighbouring solids. In rev-vdW-DF2's tests of this slab with Cl, CO and an adatom, a finer k-mesh than the energies' moved an energy of adsorption by up to 0.02 eV (1.5%), a wider cell (where the site was the same) by 0.02 eV (1.3%), and more held layers by 0.03 eV (2.0%), where the percentages are of those energies' mean size. The solid MoSi2 of a cycle's reactions is the usual form, against which this one's static energy is +0.028 eV an atom in rev-vdW-DF2. The film is taken to be this form of the crystal, though it may grow in another, or be amorphous.", "method": "Plane-wave PAW DFT in our DFT code. rev-vdW-DF2 made the structures and vibrations, from starts that learned potentials proposed, and r²SCAN+rVV10, optB88-vdW and RPBE are single points on those structures. optB88-vdW is close kin to rev-vdW-DF2, so their agreement shows little, and RPBE has no dispersion, so it binds large fragments too weakly. A star marks what is adsorbed. Each fragment is alone in its cell on a clean face, where a film that grows is crowded and rough. Energies are electronic, with no zero-point energy unless they say so. The slab is Mo18Si42, with its lowest 27 atoms held, in a cell of 1.07 nm² by 22.5 Å, with a dipole correction. Its k-mesh is 2×2 shifted for structures and 3×3 for energies, which are extrapolated from a Gaussian smearing of 0.2 eV. Each energy had a search for lower electronic states. rev-vdW-DF2's also tested for a magnet, and the other methods have spin only where it found one. Wavenumbers are with the slab held still, so by the reduced mass the stretch of a bond to one of its atoms is too low, by up to about half where that atom is much the lighter. Reactants and products are each at their lowest found, and apart, from runs that aren't among those timed here. Atoms count as bonded within 1.22 times the sum of their covalent radii plus 0.1 Å, and hollows of different stacking aren't told apart.", "search": "The learned potential PET-MAD began 18 scans and 40 guesses with the bonds half made, and refined the lowest, which it also tried at 24 other places. Another learned potential climbed from 32 copies of the lowest tops. DFT tried 3 of the lowest paths, and a lower one may exist. Moves between sites and conformers are taken to be faster than the step. One calculator jumped between all these structures, which is the likely cause of any warning on its trajectory's energy.", "known_errors": ["Against 15 barriers of small molecules on Ru, Rh, Ir and NiAl, derived from measurements (three are those of functionals that match molecular beams, one of them RPBE), the mean absolute error was 0.41 eV (46% of the mean size) in rev-vdW-DF2, 0.50 (55%) in r²SCAN+rVV10, 0.35 (39%) in optB88-vdW and 0.16 (18%) in RPBE. On average rev-vdW-DF2 put the 7 from the gas 0.56 eV (77%) too low, the 5 splittings on the surface 0.29 eV (31%) too low and the 3 recombinations 0.28 eV (22%) too high. In rev-vdW-DF2, 29 differences between them of over 0.2 eV (0.87 on average) were 58% off, and 86% had the right sign. So rev-vdW-DF2 missed our pass mark (0.2 eV and 25%, with differences under 50% off and 85% right in sign). RPBE met it. Trends between faces are barely tested. No measured case had a halogen, a precursor or a large ligand, or was on Mo or a silicide.", "A random 162 steps were searched again on PET-MAD alone, about three times as hard and from another seed. In rev-vdW-DF2 its top was over 0.1 eV lower (about 14% of a typical barrier) in 24, and that much higher in 11. Only 10 of the lower ones were converged saddles that lead to the products, and those were at most 0.5 eV lower.", "As a test of the program alone, VASP made r²SCAN+rVV10 single points on the same structures for 1099 steps of smaller fragments without spin. Its barriers differed from our DFT code's by a mean 0.004 eV (0.6% of their mean size), and by at most 0.03."], "outcome": "On the lowest proposed path DFT found no saddle, and its start relaxed straight to the products. The top is no stationary point: DFT relaxed it with its reacting coordinates held where PET-MAD's path was highest, and with springs on any other bond within the adsorbate that was about to part.", "top_above_the_reactants_eV": {"rev-vdW-DF2": 0.04, "r²SCAN+rVV10": 0.04, "optB88-vdW": 0.03, "RPBE": -0.06, "range": "0.10 eV, of values near zero (0.01 eV without RPBE)"}, "reaction_energy_eV": {"rev-vdW-DF2": -0.55, "r²SCAN+rVV10": -0.58, "optB88-vdW": -0.56, "RPBE": -0.47, "range": "0.11 eV, 20% of their mean size (0.03 eV without RPBE)", "signs": "agree"}, "rates": {"about": "By transition-state theory, at kT/h over the highest in free energy of the top and the two sides, with no tunnelling, diffusion or count of equivalent paths. Where two fragments meet, a constant is per site, and is to be multiplied by both coverages. The adsorbate's atoms vibrate harmonically on a rigid slab, with imaginary modes and those under 50 cm⁻¹ raised to that, which understates the entropy of what is loosely bound.", "°C": [200, 300, 400], "forward": {"rev-vdW-DF2_zero_point_change_to_the_top_eV": -0.02, "rev-vdW-DF2_prefactor_over_the_top_at_300_°C_per_s": "1.6e+12", "log10_rate_constant_per_s": {"rev-vdW-DF2": [11.9, 12.0, 12.0], "r²SCAN+rVV10": [11.9, 12.0, 12.0], "optB88-vdW": [12.0, 12.1, 12.1], "RPBE": [13.0, 12.9, 12.8], "range": [1.1, 0.9, 0.8], "range_without_RPBE": [0.1, 0.1, 0.1]}}, "backward": {"rev-vdW-DF2_zero_point_change_to_the_top_eV": -0.02, "rev-vdW-DF2_prefactor_over_the_top_at_300_°C_per_s": "4.7e+12", "log10_rate_constant_per_s": {"rev-vdW-DF2": [6.6, 7.7, 8.4], "r²SCAN+rVV10": [6.2, 7.4, 8.2], "optB88-vdW": [6.6, 7.7, 8.4], "RPBE": [8.5, 9.3, 9.8], "range": [2.3, 1.9, 1.6], "range_without_RPBE": [0.4, 0.3, 0.2]}}}, "in_rev-vdW-DF2": {"apart": {"SiH2I*": "Si to 1 Mo and 1 Si; H to 1 Mo", "H*": "H to 1 Mo and 1 Si", "SiHI*": "Si to 1 Mo and 1 Si; I to 1 Si"}, "along_the_path": {"top": {"eV_against_the_top_on_the_structures_mesh": 0.0, "parting_Si1–H3_Å": 1.75, "bonded": "Si to 1 Mo and 1 Si; H to 1 Mo"}, "after": {"eV_against_the_top_on_the_structures_mesh": -0.08, "parting_Si1–H3_Å": 2.26, "bonded": "Si to 1 Mo and 1 Si; H to 1 Mo and 1 Si"}}, "at_the_top": {"bonds_to_the_slab_Å": {"Si1–Si(s)": [2.34], "Si1–Mo(s)": [2.64], "H3–Mo(s)": [1.82]}, "own_bonds_Å": {"Si1–H2": 1.5, "Si1–H3": 1.75, "Si1–I4": 2.5}, "bader_charge_e": -0.28, "bader_charges_e": {"Si1": 1.29, "H2": -0.63, "H3": -0.44, "I4": -0.5}, "work_function_eV": {"clean": 5.07, "with_it": 5.11}, "d_band_centre_of_the_bonded_atoms_when_clean_eV": -0.1, "largest_move_of_a_slab_atom_Å": 0.72, "wavenumbers_cm-1": "23i 23 48 115 262 328 357 556 671 727 1519 2122", "structure_Å": "Si1 0.00 0.00 1.23; H2 0.77 -1.09 1.89; H3 1.09 1.23 0.62; I4 -0.57 1.55 3.11; Mo(s) 0.77 0.87 -1.14; Si(s) -1.98 -0.70 0.19"}}, "notes": ["In RPBE the top lies below the reactants or the products, so the barrier is only the rise to the higher of those."], "doubts": ["Some of these results are doubtful; see the notes after them."], "notes_on_the_results": {"doubts": ["SiH2I* moves an atom of the slab by 0.8 Å, so it doesn't simply lie on the face as that was cut.", "SiHI* moves an atom of the slab by 0.79 Å, so it doesn't simply lie on the face as that was cut."]}, "run_times": ["a search for a fragment's poses with the learned potential PET-MAD (64 atoms): 148 s on 16 vCPUs (AMD EPYC).", "a search for a step's saddles with the learned potential PET-MAD (64 atoms): 926 s on 16 vCPUs (Intel Xeon).", "rev-vdW-DF2 search for a saddle and its ends in our DFT code, with the learned potential PET-MAD choosing the steps (64 atoms): 706 s on 16 vCPUs (AMD EPYC).", "rev-vdW-DF2 relaxation of a slab in our DFT code (60 atoms): 35 s on 16 vCPUs (Intel Xeon).", "rev-vdW-DF2 single point on a slab in our DFT code, with a search for lower electronic states, 3 runs (60 to 64 atoms): 17 to 276 s each on 16 vCPUs (AMD EPYC, Intel Xeon).", "r²SCAN+rVV10 single point on a slab in our DFT code, with a search for lower electronic states, 2 runs (60 to 64 atoms): 61 to 150 s each on 16 vCPUs (AMD EPYC, Intel Xeon).", "optB88-vdW single point on a slab in our DFT code, with a search for lower electronic states, 2 runs (60 to 64 atoms): 41 to 101 s each on 16 vCPUs (AMD EPYC, Intel Xeon).", "RPBE single point on a slab in our DFT code, with a search for lower electronic states, 2 runs (60 to 64 atoms): 31 to 34 s each on 16 vCPUs (AMD EPYC, Intel Xeon).", "searches for saddles and their ends with a learned potential, and not DFT (64 atoms): 20 s on one shared H100.", "rev-vdW-DF2 force constants of an adsorbate by finite differences in our DFT code (64 atoms): 522 s on 16 vCPUs (Intel Xeon)."]}